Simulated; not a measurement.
{"formula": "DyCl3", "space_group": "Cmcm", "property": "phonon spectrum", "method": {"name": "harmonic phonons by finite displacements in r²SCAN+rVV10", "program": "Our DFT code for the forces and phonopy 4.13 for the interpolation, with our own scripts for the force constants and sums", "known_error": "In our tests of r²SCAN on insulators without moments, the highest optical frequency at Γ, without any longitudinal shift, was typically 1.3% from the measured one (91 crystals) and the entropy at 298 K 1.2% (62), with nine in ten within about 6 and 4%, but one soft polar mode was 30% too low."}, "notes": ["The force constants are from frozen waves at 12 distinct wavevectors, on a superlattice that is at least 16 Å across.", "The LO–TO splitting is from Born charges and ε∞ found by perturbation theory in our DFT code with r²SCAN.", "The sums over the modes are given whether or not the crystal survives to each temperature, and leave out anharmonicity and thermal expansion.", "The sums also lack the part of the 4f electrons that are held in the core.", "An instability between the calculated wavevectors could be missed, as could a weak one to a uniform strain.", "The Debye temperature is that of a Debye spectrum with the same mean frequency, and can lie far from the usual one, which rests on the sound waves.", "The dispersion's lines are in the reciprocal axes of the conventional cell, and run from Γ up to the wave that doubles the primitive cell. A point with * is interpolated, which is least sure for the lowest branches, and can make a real mode imaginary. At ζ = 0 the longitudinal modes have their shift for that direction.", "Wavevectors q are in the reciprocal axes of the conventional cell. After ≡ comes the shortest equivalent one.", "Our tests of these vibrations against measurement had no crystal with a partly filled 4f shell in the core.", "The remaining notes are on the crystal's structure and ground state.", "Dy is calculated as trivalent, with its 4f electrons held in the core, so their moment and levels are left out. Its PAW file is pslibrary's, regenerated with an added f projector that was set by agreement with VASP.", "The gap in r²SCAN+rVV10 is usually too narrow, but the 4f levels that are left out, above all Pr's and Tb's, can really lie inside a wide gap, and make the real one narrower still."], "values": {"has_imaginary_modes": false, "highest_frequency_cm-1": 288, "optical_frequencies_at_gamma_cm-1": [65, 77, 101, 120, 130, 133, 141, 164, 185, 190, 194, 197, 207, 213, 214, 224, 237, 249, 261, 265, 284], "frequencies_at_zone_boundary_cm-1": {"q = (1, 0, 0) ≡ (0, 1, 0)": [25, 31, 47, 67, 78, 98, 120, 126, 132, 140, 166, 179, 183, 195, 200, 202, 218, 221, 227, 230, 257, 270, 273, 288], "q = (0, 0, 1/2)": [34, 34, 50, 50, 79, 79, 139, 139, 152, 152, 169, 169, 192, 192, 209, 209, 214, 214, 237, 237, 256, 256, 282, 282], "q = (1, 0, 1/2) ≡ (0, 1, 1/2)": [48, 48, 56, 56, 80, 80, 131, 131, 154, 154, 162, 162, 186, 186, 212, 212, 220, 220, 223, 223, 261, 261, 283, 283], "q = (1/2, 1/2, 1/2)": [61, 61, 80, 80, 122, 122, 137, 137, 148, 148, 173, 173, 181, 181, 213, 213, 228, 228, 248, 248, 253, 253, 262, 262], "q = (1/2, 1/2, 0)": [62, 63, 80, 83, 119, 126, 136, 136, 148, 148, 175, 181, 192, 196, 212, 213, 220, 221, 224, 226, 247, 252, 277, 278]}, "dispersion_cm-1": {"(ζ, 0, 0)": {"ζ = 0": [0, 0, 0, 65, 77, 101, 120, 130, 133, 141, 185, 190, 194, 197, 200, 213, 214, 224, 237, 249, 261, 265, 268, 284], "ζ = 1/4*": [40, 56, 69, 93, 99, 109, 117, 127, 134, 153, 175, 183, 196, 201, 201, 216, 222, 224, 224, 240, 250, 258, 278, 282], "ζ = 1/2*": [61, 64, 81, 82, 120, 125, 133, 138, 147, 150, 178, 179, 192, 197, 209, 213, 218, 223, 225, 227, 247, 251, 277, 279], "ζ = 3/4*": [40, 58, 66, 92, 97, 112, 115, 130, 131, 148, 178, 188, 198, 201, 202, 215, 216, 226, 226, 230, 250, 253, 268, 284], "ζ = 1": [25, 31, 47, 67, 78, 98, 120, 126, 132, 140, 166, 179, 183, 195, 200, 202, 218, 221, 227, 230, 257, 270, 273, 288]}, "(0, ζ, 0)": {"ζ = 0": [0, 0, 0, 65, 77, 101, 120, 130, 133, 141, 164, 185, 194, 197, 200, 207, 213, 214, 224, 237, 261, 265, 276, 284], "ζ = 1/4*": [10, 16, 16, 66, 77, 100, 119, 130, 132, 141, 162, 185, 194, 196, 198, 207, 214, 217, 224, 236, 261, 265, 276, 284], "ζ = 1/2*": [18, 27, 31, 67, 78, 99, 118, 130, 131, 141, 161, 184, 189, 194, 199, 205, 216, 220, 225, 234, 259, 266, 275, 286], "ζ = 3/4*": [23, 31, 42, 67, 78, 98, 119, 128, 132, 140, 164, 180, 184, 195, 200, 203, 218, 221, 226, 232, 258, 268, 274, 287], "ζ = 1": [25, 31, 47, 67, 78, 98, 120, 126, 132, 140, 166, 179, 183, 195, 200, 202, 218, 221, 227, 230, 257, 270, 273, 288]}, "(0, 0, ζ)": {"ζ = 0": [0, 0, 0, 65, 77, 101, 128, 130, 141, 164, 173, 185, 190, 194, 197, 207, 213, 214, 237, 249, 261, 264, 265, 284], "ζ = 1/8*": [7, 13, 21, 63, 75, 101, 130, 130, 142, 163, 172, 186, 186, 195, 200, 207, 213, 214, 237, 249, 257, 261, 271, 284], "ζ = 1/4*": [15, 26, 40, 57, 69, 99, 131, 135, 145, 160, 169, 180, 188, 195, 205, 207, 212, 215, 236, 249, 251, 260, 276, 283], "ζ = 3/8*": [24, 38, 44, 60, 64, 92, 135, 139, 148, 157, 168, 174, 190, 194, 208, 210, 211, 216, 236, 242, 253, 258, 280, 283], "ζ = 1/2": [34, 34, 50, 50, 79, 79, 139, 139, 152, 152, 169, 169, 192, 192, 209, 209, 214, 214, 237, 237, 256, 256, 282, 282]}}, "density_of_states": {"bin_width_cm-1": 20, "percent_of_modes": [0, 2, 5, 7, 5, 4, 11, 7, 6, 10, 12, 10, 9, 7, 2]}, "mean_frequency_cm-1": 172, "mean_frequency_by_element_cm-1": {"Dy": 108, "Cl": 193}, "debye_temperature_of_the_mean_frequency_K": 329, "widest_gap_cm-1": 0, "zero_point_energy_meV_per_atom": 31.9, "vibrational_free_energy_meV_per_atom": {"50 K": 31, "100 K": 27, "200 K": 9, "298 K": -21, "600 K": -155, "1000 K": -391}, "vibrational_entropy_J_per_K_mol_atoms": {"50 K": 3.7, "100 K": 11.3, "200 K": 24.4, "298 K": 33.4, "600 K": 50.2, "1000 K": 62.8}, "isochoric_heat_capacity_J_per_K_mol_atoms": {"50 K": 6.7, "100 K": 15.3, "200 K": 21.7, "298 K": 23.4, "600 K": 24.5, "1000 K": 24.8}, "isochoric_specific_heat_at_298_K_J_per_g_K": 0.348, "mean_on_site_force_constant_N_per_m": {"Dy": 150, "Cl": 85}, "rms_displacement_along_one_axis_at_298_K_Å": {"Dy": 0.103, "Cl": 0.111}, "rms_displacement_along_one_axis_at_0_K_Å": {"Dy": 0.037, "Cl": 0.054}, "rms_displacement_by_axis_at_298_K_Å": {"Dy": {"a": 0.08, "b": 0.127, "c": 0.096}, "Cl": {"a": 0.106, "b": 0.12, "c": 0.107}}}, "measured": ["Measured on DyCl3 (C2/m): heat capacity 100 J/(mol K), or 25 J/(K·mol of atoms) (298 K).", "Measured on DyCl3 (C2/m): heat capacity 100 J/(mol K) (298 K).", "Measured on DyCl3 (monoclinic, AlCl3 type, C2/m): standard entropy 175.4 J/(mol K) (298 K)."], "structure": {"cell": {"a": 3.781, "b": 11.759, "c": 8.444}, "sites": [["Dy", "4c", 0, 0.2427, 0.25], ["Cl", "4c", 0, 0.5848, 0.25], ["Cl", "8f", 0, 0.1477, 0.5664]], "relaxed_in": "r²SCAN+rVV10", "starting_structure": "a measured one from the Crystallography Open Database"}, "ground_state": {"method": "r²SCAN+rVV10", "program": "our DFT code", "energy_above_hull_meV_per_atom": 0, "magnetic_order_without_4f_moments": "none"}, "notes_on_the_results": {"notes": ["The optical frequencies at Γ are without the shift of the longitudinal modes, which takes none above the highest.", "The zone's boundary is listed only where a wave doubles the cell. The softest mode there has 65% of its kinetic energy on Dy and 35% on Cl, and moves the atoms mostly along c.", "The spectrum has no gap wider than 6 cm⁻¹."]}, "run_times": {"this_property": ["Our DFT code, r²SCAN+rVV10 single point, 34 runs: from 7 s (8 atoms, 48 k-points) to 21 s (16 atoms, 24 k-points) on 4 vCPUs (AMD EPYC), summing to 8.0 min.", "Our DFT code, r²SCAN+rVV10 single point, 31 runs: from 12 s (24 atoms, 16 k-points) to 45 s (48 atoms, 8 k-points) on 16 vCPUs (AMD EPYC), summing to 13 min.", "Our DFT code, r²SCAN DFPT permittivity and Born charges with their ground state (8 atoms, 48 k-points, 48-point k-mesh for the field's response in a reduced basis, 240-point k-mesh for the sum of the electric susceptibility): 3.4 min on 4 vCPUs (Intel Xeon Platinum 8259CL).", "phonopy, phonon spectrum and thermal properties from given force constants (8 atoms): 3 s on 4 vCPUs (AMD EPYC).", "phonopy, phonon density of states from given force constants (8 atoms): 2 s on 4 vCPUs (AMD EPYC).", "phonopy, phonon dispersion from given force constants (8 atoms): 2 s on 4 vCPUs (AMD EPYC).", "Together these used 4.1 vCPU-hours."]}}